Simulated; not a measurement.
{"formula": "Ca3Pt2Zn2As4", "space_group": "P-3m1", "property": "plasma frequency and Fermi velocity", "method": {"name": "r²SCAN", "program": "The DFT code and BoltzTraP2 26.3.1", "known_error": "In our tests on 28 metals, its plasma frequencies missed the measured ones by 13% in the median and were mostly too high, most of all in the magnets Fe and FeSn, at 1.7 and 2.6 times the measured."}, "notes": ["BoltzTraP2 interpolated the bands from 288 irreducible k-points. The sums over the Fermi surface are at 300 K, without spin–orbit coupling. The plasma frequency is Drude's, unscreened. All electrons are taken to have one mean free path λ, which isn't calculated. Correlations that make electrons heavier are left out."], "values": {"plasma_frequency_eV": 3.78, "rms_fermi_velocity_1e5_m_per_s": 6.3, "resistivity_times_mean_free_path_1e-16_ohm_m2": 25.7, "lowest_plasma_frequency_eV": 0.49, "highest_plasma_frequency_eV": 4.61, "resistivity_times_mean_free_path_along_best_axis_1e-16_ohm_m2": 17.3, "resistivity_times_mean_free_path_along_worst_axis_1e-16_ohm_m2": 889}, "structure": {"cell": {"a": 4.187, "c": 15.412}, "sites": [["Ca", "1a", 0, 0, 0], ["Ca", "2c", 0, 0, 0.2734], ["Pt", "2d", "1/3", "2/3", 0.1351], ["Zn", "2d", "1/3", "2/3", 0.5594], ["As", "2d", "1/3", "2/3", 0.3919], ["As", "2d", "1/3", "2/3", 0.8602]], "relaxed_in": "r²SCAN", "starting_structure": "a calculated one, made by putting other elements into a structure from the Materials Project or the Crystallography Open Database and relaxing it with the learned potential PET-OMat"}, "ground_state": {"method": "r²SCAN", "program": "dft", "energy_above_hull_meV_per_atom": 30, "magnetic_order": "none"}, "notes_on_the_results": {"notes": ["The plasma frequency is 4.61 eV in the ab plane and 0.49 along c, with a root mean square of 3.78. On their own k-mesh, these sums have 0.29 states per eV and atom at the Fermi level.", "The resistivity times λ is 17.3 × 10⁻¹⁶ Ω m² in the ab plane and 889 along c, with a harmonic mean of 25.7."]}, "run_times": {"this_property": ["r²SCAN single point with band energies (11 atoms, 225 k-points, bands at 42 k-points): 21 s on 4 vCPUs (AMD EPYC).", "r²SCAN single point with band energies, 4 runs (11 atoms, 225 k-points): from 13 s (bands at 122 k-points) to 23 s (bands at 320 k-points) on 16 vCPUs (AMD EPYC), summing to 79 s.", "BoltzTraP2, band interpolation and Boltzmann transport, 3 runs (11 atoms, 7 bands): from 6 s (42 irreducible k-points) to 9 s (288 irreducible k-points) on 4 vCPUs (AMD EPYC), summing to 22 s.", "Together these used 24 vCPU-minutes."]}}